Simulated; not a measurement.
{"formula": "Ce2O3", "space_group": "P-3m1", "property": "an insulator's band gap by Slater's half-occupation idea, a semilocal stand-in for GW", "method": {"name": "the DFT-1/2 method, starting from the crystal as relaxed in r²SCAN+U (U = 1 eV on Ce)", "program": "VASP 6.6.1; Quantum ESPRESSO 7.5 for the free atoms' tabulated potentials", "in_general": "Ferreira, Marques and Teles's method (2008) adds to PBEsol the change in an atom's potential on losing half an electron, cut off to give the widest gap. It is self-consistent, without spin–orbit coupling. Against Tran and Blaha's measured gaps (2017), ours average 0.3 eV too wide for 32 semiconductors (at worst 1.0), and too narrow for five wide-gap oxides (0.5), seven wide-gap halides (1.0), and copper(I) oxide and halides (0.9). Quantum ESPRESSO's atomic code gives that change in the potential, and VASP the levels. Our own scripts trim the change, add it to the PAW data, choose the shells and radii, and find the band edges.", "caveats": ["The method is poor for magnets. In our tests the gaps of Fe₂O₃, MnO and NiO lay 0.6, 1.6 and 3.3 eV under the measured ones, Cr₂O₃'s wasn't widened, and CoO's and EuO's stayed closed. Both spins have the same correction here, but Doumont, Tran and Blaha (2019) did little better on the first five with one that depends on the spin. It can also err the other way: ferromagnetic GdN got a least direct gap of 1.9 eV, for a measured optical gap of 0.9 (Trodahl et al., 2007).", "A structure of 1926 has it in P321. This is the accepted one, in P-3m1."]}, "notes": ["The method is poor for magnets. In our tests the gaps of Fe₂O₃, MnO and NiO lay 0.6, 1.6 and 3.3 eV under the measured ones, Cr₂O₃'s wasn't widened, and CoO's and EuO's stayed closed. Both spins have the same correction here, but Doumont, Tran and Blaha (2019) did little better on the first five with one that depends on the spin. It can also err the other way: ferromagnetic GdN got a least direct gap of 1.9 eV, for a measured optical gap of 0.9 (Trodahl et al., 2007)."], "structure": {"cell": {"a": 3.877, "c": 6.091}, "sites": [["Ce", "2d", "1/3", "2/3", 0.2458], ["O", "1a", 0, 0, 0], ["O", "2d", "1/3", "2/3", 0.6457]], "relaxed_in": "r²SCAN+U (U = 1 eV on Ce)", "starting_structure": "a calculated one from the Materials Project"}, "values": {"band_gap_in_PBEsol-1/2_in_eV": null, "excess_of_the_least_direct_gap_over_the_band_gap_in_PBEsol-1/2_in_eV": null}, "notes_on_the_results": {"notes": ["Band gap in PBEsol-1/2, by VASP, on the structure and in the magnetic order that r²SCAN+U gave: not settled, since it ended without a gap, and its open shell may be in other orbitals than the ground state's: it began from free atoms.", "Moments within atomic spheres in PBEsol-1/2: Ce 0.85 μB (r²SCAN+U has 0.92)."]}, "run_times": {"this_calculation": ["VASP, PBEsol-1/2 ground state and band-edge search, with the coarser runs that choose the correction (5 atoms, 144 k-points, spin-polarised): 4.4 min on 16 vCPUs (AMD EPYC)."]}}